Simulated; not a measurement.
{"formula": "Ag2Sc2SnS6", "space_group": "C2/m", "property": "relaxed structure and formation energy", "method": {"name": "r²SCAN", "program": "dft", "known_error": "On compounds other than oxides and halides in our tests, it missed measured formation enthalpies by 0.06 eV per atom and volumes by 1.6% on average. Its competing phases and elements may have used any of our builds. Put on one zero, their energies agreed within 0.13 meV per atom in nine of ten, but about one magnetic run in fifty ended in another state."}, "notes": ["The values with spin–orbit coupling rest on a further run, with no atom moved. All the others leave it out.", "The hull is built from a list of measured and predicted phases of these elements, in the same method. Most of those were relaxed by a learned potential and then loosely by DFT, which in a few left the potential's cell as it was.", "In our tests the cohesive energies of 22 transition metals missed by 0.4 eV per atom on average, and a compound carries its elements' errors in proportion.", "A label such as S1 counts that element's sites, in the structure's order.", "The formation energy is relative to fcc Ag, hcp Sc (ferromagnetic in r²SCAN, unlike the real metal; the moments lower that metal by about 40 meV per Sc atom), grey Sn and orthorhombic S₈.", "Our list of phases has no other structure of this formula, so none was compared.", "r²SCAN puts Cu's and Ag's filled d levels too high, so such a compound's gap is typically 0.6 to 1.1 eV too narrow, and can close."], "values": {"formation_energy_eV_per_atom": -1.147, "energy_above_hull_meV_per_atom": 34, "cohesive_energy_eV_per_atom": 4.31, "band_gap_eV": 0.91, "gap_is_direct": false, "least_direct_gap_eV": 1.11, "density_g_per_cm3": 4.35, "volume_Å3_per_atom": 21.41, "magnetic_order": "none", "formation_energy_with_spin_orbit_eV_per_atom": -1.144, "band_gap_with_spin_orbit_eV": 0.91, "least_direct_gap_with_spin_orbit_eV": 1.11, "dimensions_of_bonding": 3, "is_polar": false, "nearest_neighbours_Å": {"Ag–S": 2.55, "Sn–S": 2.55, "Sc–S": 2.6}, "neighbours": {"Ag": "6 S (2 at 2.55, 2 at 2.85 and 2 at 3.08 Å) [AgS₆ octahedron, uneven bonds, angles 78 to 106°]", "Sc": "6 S (4 at 2.60 and 2 at 2.61 Å) [ScS₆ octahedron]", "Sn": "6 S (2 at 2.55 and 4 at 2.59 Å) [SnS₆ octahedron]", "S1": "1 Sn at 2.55 Å, 2 Sc at 2.61 Å and 2 Ag at 2.85 Å", "S2": "2 Ag at 2.55 and 3.08 Å, 1 Sn at 2.59 Å and 2 Sc at 2.60 Å"}, "shortest_distances_of_other_pairs_Å": {"Ag–Ag": 3.42, "Sc–Sn": 3.73, "Sc–Sc": 3.73, "Ag–Sn": 3.75, "Ag–Sc": 3.91}, "lowest_mixture_of_other_formulas": [{"formula": "AgScSnS4", "space_group": "Imma", "share_of_atoms": 0.636, "formation_energy_eV_per_atom": -1.039, "structure_is_from": "Alexandria"}, {"formula": "AgScS2", "space_group": "R3m", "share_of_atoms": 0.364, "formation_energy_eV_per_atom": -1.428, "structure_is_from": "the Materials Project"}], "energy_above_that_mixture_meV_per_atom": 34}, "structure": {"cell": {"a": 6.446, "b": 11.225, "c": 6.67, "beta": 102.64}, "sites": [["Ag", "4g", 0, 0.1522, 0], ["Sc", "4h", 0, 0.3336, 0.5], ["Sn", "2c", 0, 0, 0.5], ["S", "4i", 0.2766, 0, 0.2798], ["S", "8j", 0.2142, 0.1662, 0.7221]], "relaxed_in": "r²SCAN", "before_relaxation": {"source": "a calculated one from the Alexandria database", "space_group": "C2/m", "cell": {"a": 6.471, "b": 11.267, "c": 6.787, "beta": 98.74}, "sites": [["Ag", "4g", 0, 0.1449, 0], ["Sc", "4h", 0, 0.3354, 0.5], ["Sn", "2c", 0, 0, 0.5], ["S", "4i", 0.2924, 0, 0.2839], ["S", "8j", 0.1991, 0.167, 0.7155]]}}, "notes_on_the_results": {"notes": ["DFT reaches this structure both by itself and after a learned potential has taken the relaxation's first steps. No distortion of lower symmetry was looked for, except any that an order of spins or orbitals brings, so the crystal may be unstable against one.", "Through its 6 S, Ag shares edges with 3 Ag, 4 Sc and 2 Sn, and corners with 4 Sc and 2 Sn. Through its 6 S, Sc shares edges with 4 Ag, 3 Sc and 3 Sn, and corners with 4 Ag. Through its 6 S, Sn shares edges with 4 Ag and 6 Sc, and corners with 4 Ag.", "No moments survive from a start with parallel spins.", "The band gap is indirect, from the zone-boundary point k = (0.5, 0.5, 0) to a point near k = (0.63, 0, −0.45). The least direct gap lies at a point near k = (0.62, 0, −0.09). Here k is in the reciprocal axes of the conventional cell."]}, "run_times": {"relaxation_and_ground_state": ["The learned potential PET-MAD, first guess at the structure, which DFT may not use (11 atoms): 17 s on 4 vCPUs (AMD EPYC).", "r²SCAN single point, 4 runs (11 atoms): from 14 s (60 k-points) to 27 s (192 k-points) on 4 vCPUs (AMD EPYC), summing to 75 s.", "r²SCAN relaxation, 2 runs (11 atoms): 23 s (3×3×3 k-mesh, 8 steps) and 34 s (36 k-points, 10 steps) on 4 vCPUs (AMD EPYC).", "r²SCAN single point with band energies (11 atoms, 96 k-points, bands at 162 k-points): 14 s on 16 vCPUs (AMD EPYC).", "r²SCAN single point with band energies, 2 runs (11 atoms, 96 k-points): 18 s (bands at 15 k-points) and 24 s (bands at 43 k-points) on 4 vCPUs (AMD EPYC).", "r²SCAN+SOC single point with band energies (11 atoms, 60 k-points, bands at 13 k-points): 12 s on 16 vCPUs (AMD EPYC).", "Together these used 20 vCPU-minutes."]}}